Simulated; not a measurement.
{"formula": "Si2ON2", "space_group": "Cmc2_1", "property": "a dopant's or impurity's charge states, levels and formation energy", "of": {"defect": "interstitial Fe"}, "series": ["Guests between the atoms in Si2ON2 (Cmc2_1)", "Fe between the atoms in different crystals"], "results": {"r²SCAN": {"method": {"name": "r²SCAN supercell at one k-point, searched from several starting structures in PBEsol, corrected for its size, and set against HSE06's band edges, with the energies of the states that are stable or nearly so from a larger supercell of 160 atoms", "program": "VASP 6.6.1 for the supercells and the alignment of the band edges, and our DFT code for the host's permittivities, gap in HSE06 and competing phases, with our own scripts for the search, the relaxations and the size correction", "known_error": "As it's run here, against 10 measured levels of interstitials (all in Si or Ge), this method was 0.08 eV off on average, or 7% of the gap (18% at worst), where guessing mid-gap is 27% off. Any that it didn't find in the gap (2) count as at its edge. That passed our mark. The tests of the method as it's run here weren't blind: the calculation, and our rules for which values count, were refined after results on those cases had been seen, though nothing was fitted to them. Formation energies were checked only for 8 interstitial 3d metals in Si, and were 0.43 eV (16%) from measured ones on average, and mostly too low.", "formation_energies": "They are VASP's, all lowered by 0.04 eV, which is our DFT code's difference from it on single points at a charge of +1, each with its own elements. That is because VASP's PAW files here are lighter."}, "values": {"host_band_gap_in_HSE06_eV": 6.62, "stable_charges": [2, 1, -1, -2, -3], "further_charges_may_be_stable": true, "transition_levels": [{"charges": "+2/+1", "above_valence_band_eV": 2.35, "below_conduction_band_eV": 4.26}, {"charges": "+1/-1", "above_valence_band_eV": 4.57, "below_conduction_band_eV": 2.04}, {"charges": "-1/-2", "above_valence_band_eV": 5.49, "below_conduction_band_eV": 1.13}, {"charges": "-2/-3", "above_valence_band_eV": 6.01, "below_conduction_band_eV": 0.61}], "formation_energy_with_fermi_level_at_valence_band_top_eV": {"+3": -1.57, "+2": -2.21, "+1": 0.14, "0": 4.81, "-1": 9.29, "-2": 14.77, "-3": 20.78, "-4": 27.82}, "formation_energy_with_fermi_level_in_mid_gap_eV": 3.45, "growth_for_these_energies": {"favours_the_defect": "most", "chemical_potentials_from_elements_at_0_K_eV": {"Fe": 0.0}, "in_equilibrium_with": ["elemental Fe"]}, "unpaired_electrons": {"+2": 4, "+1": 3, "-1": 1, "-2": 0, "-3": 1}, "capture_of_a_carrier": {"charge_before": 2, "captures": "electron", "zero_phonon_line_eV": 4.26, "relaxation_energy_eV": 0.97, "mean_phonon_energy_meV": 63, "huang_rhys_factor": 15.3, "classical_barrier_to_nonradiative_capture_eV": 2.81, "emission_peak_if_radiative_eV": 3.3, "emission_width_at_300_K_eV": 0.63}}, "bader_charges": {"method": "Bader's partition of r²SCAN's density in our DFT code, on VASP's structures and spins, in units of e. They are usually much smaller than formal charges.", "by_the_cell's_charge": {"+2": {"guest": 1.38, "nearest_neighbours": [{"element": "O", "count": 3, "mean_charge": -1.66, "in_the_perfect_crystal": -1.7}, {"element": "N", "count": 2, "mean_charge": -2.35, "in_the_perfect_crystal": -2.41}]}, "+1": {"guest": 0.83, "nearest_neighbours": [{"element": "O", "count": 2, "mean_charge": -1.69, "in_the_perfect_crystal": -1.7}, {"element": "N", "count": 2, "mean_charge": -2.4, "in_the_perfect_crystal": -2.41}]}, "−1": {"guest": -0.19, "nearest_neighbours": [{"element": "Si", "count": 2, "mean_charge": 2.84, "in_the_perfect_crystal": 3.26}, {"element": "O", "count": 1, "mean_charge": -1.69, "in_the_perfect_crystal": -1.7}, {"element": "N", "count": 2, "mean_charge": -2.27, "in_the_perfect_crystal": -2.41}]}, "−2": {"guest": -0.7, "nearest_neighbours": [{"element": "Si", "count": 4, "mean_charge": 2.96, "in_the_perfect_crystal": 3.26}, {"element": "N", "count": 2, "mean_charge": -2.28, "in_the_perfect_crystal": -2.41}]}, "−3": {"guest": -0.71, "nearest_neighbours": [{"element": "Si", "count": 4, "mean_charge": 2.76, "in_the_perfect_crystal": 3.26}, {"element": "N", "count": 2, "mean_charge": -2.25, "in_the_perfect_crystal": -2.41}]}}}, "second_code": {"method": "Our DFT code repeated the stable states in r²SCAN as single points on VASP's structures and spins, with its own PAW files and its own energies of the elements. It then searched each for a lower electronic state, with the spin free and the atoms held. The structures, the band edges, any change in a larger supercell and any hydrogen-like estimate are taken from the first calculation, so those aren't checked.", "levels_above_valence_band": {"(+2/+1)": {"VASP_eV": 2.35, "dft_eV": 2.41, "difference_as_percent_of_the_gap": 0.8}, "(+1/−1)": {"VASP_eV": 4.57, "dft_eV": 4.57, "difference_as_percent_of_the_gap": 0.0}, "(−1/−2)": {"VASP_eV": 5.49, "dft_eV": 5.52, "difference_as_percent_of_the_gap": 0.6}, "(−2/−3)": {"VASP_eV": 6.01, "dft_eV": 5.99, "difference_as_percent_of_the_gap": -0.4}}, "formation_energy_from_the_elements_in_mid_gap": {"VASP_eV": 3.49, "dft_eV": 3.45, "difference_as_percent": -1.0}, "search_by_charge": {"+2": "It found no state more than 0.05 eV lower.", "+1": "It found no state more than 0.05 eV lower.", "−1": "It found no state more than 0.05 eV lower.", "−2": "It found no state more than 0.05 eV lower.", "−3": "It found no state more than 0.05 eV lower."}}, "g0w0": {"method": "Our DFT code ran G₀W₀ from r²SCAN, without spin–orbit coupling, on the host's own cell, with a k-mesh of 3×3×3, and on the defect's closed shells, with the supercell's 80 sites and one k-point. A closed shell's quasiparticle gives the level with the atoms held, and our own code corrects that for the cell's size, taking its charge as a point. VASP's energy of the relaxation that follows is added where an electron leaves, and subtracted where one arrives. A level that takes several electrons at once is the mean of its steps. These levels weren't converged in the cell's size or checked against measurements, and a d or f level can depend strongly on the functional from which G₀W₀ starts.", "host's_gap_eV": 7.62, "levels": {"(−1/−2)": {"r²SCAN's_level_as_percent_of_HSE06's_gap": 83, "G₀W₀'s_level_above_its_valence_band_eV": 6.13, "as_percent_of_its_gap": 80, "steps": [{"from_charge": -2, "to_charge": -1, "G₀W₀'s_level_with_the_atoms_held_eV": 4.36, "r²SCAN's_relaxation_energy_eV": 1.69, "change_in_a_larger_supercell_eV": 0.08}]}, "(−2/−3)": {"r²SCAN's_level_as_percent_of_HSE06's_gap": 91, "G₀W₀'s_level_above_its_valence_band_eV": 6.67, "as_percent_of_its_gap": 87, "steps": [{"from_charge": -2, "to_charge": -3, "G₀W₀'s_level_with_the_atoms_held_eV": 7.65, "r²SCAN's_relaxation_energy_eV": 1.0, "change_in_a_larger_supercell_eV": 0.02}]}}}}, "HSE06": {"method": {"name": "HSE06 supercell at one k-point, with the atoms relaxed from where r²SCAN left them after a search in PBEsol, and also from where the other hybrid did, and corrected for its size, with r²SCAN's changes of energy in a larger supercell of 160 atoms", "program": "Our DFT code, after the semilocal runs in VASP 6.6.1, with our own scripts for the search, the relaxations and the size correction", "known_error": "As it's run here, against 9 measured levels of interstitials (all in Si or Ge), this method was 0.13 eV off on average, or 12% of the gap (28% at worst), where guessing mid-gap is 26% off. Any that it didn't find in the gap (2) count as at its edge. That missed our pass mark, since it lacked over a fifth of the levels. It gave no value for 1 more. The tests of the method as it's run here weren't blind: the calculation, and our rules for which values count, were refined after results on those cases had been seen, though nothing was fitted to them."}, "values": {"host_band_gap_eV": 6.6, "stable_charges": [2, 1, -1, -2, -3], "transition_levels": [{"charges": "+2/+1", "above_valence_band_eV": 2.51, "below_conduction_band_eV": 4.09}, {"charges": "+1/-1", "above_valence_band_eV": 4.76, "below_conduction_band_eV": 1.84}, {"charges": "-1/-2", "above_valence_band_eV": 5.71, "below_conduction_band_eV": 0.89}, {"charges": "-2/-3", "above_valence_band_eV": 6.21, "below_conduction_band_eV": 0.38}], "capture_of_a_carrier": {"charge_before": 2, "captures": "electron", "zero_phonon_line_eV": 4.09, "relaxation_energy_eV": 0.85, "mean_phonon_energy_meV": 80, "huang_rhys_factor": 10.6, "classical_barrier_to_nonradiative_capture_eV": 3.11, "emission_peak_if_radiative_eV": 3.24, "emission_width_at_300_K_eV": 0.64}}}, "DD-RSH-CAM": {"method": {"name": "DD-RSH-CAM supercell at one k-point, with the atoms relaxed from where r²SCAN left them after a search in PBEsol, and also from where the other hybrid did, and corrected for its size, with r²SCAN's changes of energy in a larger supercell of 160 atoms", "program": "Our DFT code, after the semilocal runs in VASP 6.6.1, with our own scripts for the search, the relaxations and the size correction", "known_error": "As it's run here, against 9 measured levels of interstitials (all in Si or Ge), this method was 0.23 eV off on average, or 20% of the gap (54% at worst), and mostly too high, where guessing mid-gap is 26% off. Any that it didn't find in the gap (2) count as at its edge. That missed our pass mark, since it lacked over a fifth of the levels. It gave no value for 1 more. The tests of the method as it's run here weren't blind: the calculation, and our rules for which values count, were refined after results on those cases had been seen, though nothing was fitted to them."}, "values": {"host_band_gap_eV": 8.13, "stable_charges": [2, 1, -1, -2, -3], "transition_levels": [{"charges": "+2/+1", "above_valence_band_eV": 4.3, "below_conduction_band_eV": 3.83}, {"charges": "+1/-1", "above_valence_band_eV": 6.1, "below_conduction_band_eV": 2.02}, {"charges": "-1/-2", "above_valence_band_eV": 7.29, "below_conduction_band_eV": 0.84}, {"charges": "-2/-3", "above_valence_band_eV": 8.06, "below_conduction_band_eV": 0.07}], "capture_of_a_carrier": {"charge_before": 1, "captures": "hole", "zero_phonon_line_eV": 4.3, "relaxation_energy_eV": 0.8, "mean_phonon_energy_meV": 87, "huang_rhys_factor": 9.2, "classical_barrier_to_nonradiative_capture_eV": 3.83, "emission_peak_if_radiative_eV": 3.5, "emission_width_at_300_K_eV": 0.64}}}}, "agreement": "The functionals r²SCAN, HSE06 and DD-RSH-CAM agree that this defect can turn positive (a donor level) or negative (an acceptor level), and that it is stable at a charge of +2, +1, −1, −2 and −3. A level counts here however deep it is, and needn't dope the crystal. Further charges may be stable in r²SCAN. Of the levels that can be compared, (+2/+1) differs most: r²SCAN, HSE06 and DD-RSH-CAM put it 35%, 38% and 53% of the way up their gaps, and differ by 18% of the gap. These results aren't independent: the hybrids start from r²SCAN's structures and spins, or from each other's, and try no other charge, and r²SCAN takes HSE06's band edges. At a charge of −2 the two hybrids ended in different structures. Each tried the other's only where its notes say so, and no value of r²SCAN's comes from either. At a charge of −1 their spins differ, with a net moment of 1 μB in r²SCAN, 3 μB in HSE06 and 3 μB in DD-RSH-CAM. At a charge of −2 their spins differ, with a net moment of 0 μB in r²SCAN, 2 μB in HSE06 and 2 μB in DD-RSH-CAM. At a charge of −3 their spins differ, with a net moment of 1 μB in r²SCAN, 1 μB in HSE06 and 3 μB in DD-RSH-CAM.", "formation_energy_from_the_elements_in_mid_gap": {"about": "The guest comes from its element at 0 K, and any atom that it replaces returns to its own, so no compound limits their chemical potentials. The Fermi level is in the middle of HSE06's gap, and each method has its own lowest charge there. The elements have r²SCAN's structures and magnetic orders in each method, but for weak moments and moves worth under 0.05 eV, and any change that r²SCAN found in a larger supercell is added in each. Unless it's noted otherwise, the r²SCAN and rev-vdW-DF2 values are VASP's, shifted by our DFT code's difference from it on single points in r²SCAN. The HSE06 value comes from the same code and supercells as its levels, with no dispersion forces. The rev-vdW-DF2 value comes from single points in VASP on r²SCAN's structures and spins, at each charge within 0.5 eV of the lowest in r²SCAN. HSE06's and rev-vdW-DF2's formation energies haven't been checked against measurements. HSE06's value rests on elemental Fe, and a hybrid is poorly suited to a magnetic metal.", "r²SCAN": {"program": "VASP, shifted towards our DFT code", "charge": 1, "energy_eV": 3.45}, "HSE06": {"program": "our DFT code", "charge": 1, "energy_eV": 2.78, "by_charge_with_fermi_level_at_valence_band_top_eV": {"+2": -3.03, "+1": -0.52, "−1": 8.99, "−2": 14.7, "−3": 20.91}}, "rev-vdW-DF2": {"program": "VASP, shifted towards our DFT code", "charge": 1, "energy_eV": 3.66}, "agreement": {"on_the_sign": "they agree", "spread_eV": 0.88, "spread_as_percent_of_the_mean_size": 27}}, "explaining_quantities": {"about": "These are for the first supercell, and the charges that came out stable, except those whose energy is only an estimate. Each functional relaxes from the last one's structure, and stops once it's predicted to gain under 8 meV more (16 in r²SCAN, after its first step), so distances may be a few hundredths of an Å off its own minimum, or still the last one's. One k-point can split bonds that should be equal, by as much as 6% for a soft centre in a narrow gap, and so a splitting of that size doesn't show a real distortion. A guest's move off its site may be false too. Orbitals are Kohn–Sham ones at the supercell's one k-point, which misses the band edges, and count from that functional's own valence-band top with no correction for the cell's charge, so they aren't transition levels. The nearest atoms needn't all be bonded.", "host_band_edges_on_r²SCAN's_structure_with_the_mean_potentials_aligned": {"r²SCAN": {"valence_band_top_eV": 0.0, "conduction_band_bottom_eV": 5.63}, "HSE06": {"valence_band_top_eV": -0.72, "conduction_band_bottom_eV": 5.9}}, "host_static_permittivity_in_r²SCAN_principal_values": [5.4, 6.1, 6.5], "r²SCAN": {"moments_and_shares": "within VASP's atomic spheres", "by_charge": {"+2": {"no_atom_moved_in_this_functional": true, "nearest_atoms_Å": {"O": [2.12, 2.29, 2.4], "N": [2.26, 2.25]}, "largest_move_of_a_host_atom_Å": 0.25, "the_cell's_moment_μB": 4, "moment_on_the_guest_μB": 3.62, "highest_filled_orbital": {"eV": 0.47, "percent_on_the_guest": 95}, "lowest_empty_orbital": {"eV": 1.84, "percent_on_the_guest": 93}}, "+1": {"no_atom_moved_in_this_functional": true, "nearest_atoms_Å": {"O": [2.2, 2.29], "N": [2.3, 2.3]}, "largest_move_of_a_host_atom_Å": 0.12, "the_cell's_moment_μB": 3, "moment_on_the_guest_μB": 2.87, "highest_filled_orbital": {"eV": 3.27, "percent_on_the_guest": 96}, "lowest_empty_orbital": {"eV": 4.99, "percent_on_the_guest": 90}}, "-1": {"nearest_atoms_Å": {"N": [1.99, 1.99], "Si": [2.2, 2.2], "O": [2.27]}, "largest_move_of_a_host_atom_Å": 1.19, "the_cell's_moment_μB": 1, "moment_on_the_guest_μB": 1.14, "highest_filled_orbital": {"eV": 2.84, "percent_on_the_guest": 92}, "lowest_empty_orbital": {"eV": 4.49, "percent_on_the_guest": 65}}, "-2": {"nearest_atoms_Å": {"N": [1.99, 2.0], "Si": [2.26, 2.26, 2.31, 2.31]}, "largest_move_of_a_host_atom_Å": 0.99, "the_cell's_moment_μB": 0, "highest_filled_orbital": {"eV": 2.55, "percent_on_the_guest": 89}, "lowest_empty_orbital": {"eV": 4.46, "percent_on_the_guest": 59}}, "-3": {"nearest_atoms_Å": {"N": [2.02, 2.02], "Si": [2.21, 2.21, 2.26, 2.26]}, "largest_move_of_a_host_atom_Å": 1.05, "the_cell's_moment_μB": 1, "moment_on_the_guest_μB": 0.57, "highest_filled_orbital": {"eV": 3.49, "percent_on_the_guest": 51}, "lowest_empty_orbital": {"eV": 4.81, "percent_on_the_guest": 72}}}}, "HSE06": {"moments_and_shares": "Hirshfeld's and Voronoi's, in our DFT code", "by_charge": {"+2": {"nearest_atoms_Å": {"O": [2.11, 2.29, 2.42], "N": [2.26, 2.26]}, "largest_move_of_a_host_atom_Å": 0.25, "the_cell's_moment_μB": 4, "moment_on_the_guest_μB": 3.69, "highest_filled_orbital": {"eV": -0.27, "percent_on_the_guest": 0}, "lowest_empty_orbital": {"eV": 3.9, "percent_on_the_guest": 84}}, "+1": {"nearest_atoms_Å": {"O": [2.2, 2.29], "N": [2.32, 2.32]}, "largest_move_of_a_host_atom_Å": 0.1, "the_cell's_moment_μB": 3, "moment_on_the_guest_μB": 2.86, "highest_filled_orbital": {"eV": 2.9, "percent_on_the_guest": 88}, "lowest_empty_orbital": {"eV": 6.48, "percent_on_the_guest": 24}}, "-1": {"nearest_atoms_Å": {"N": [2.05, 2.06], "Si": [2.25, 2.25], "O": [2.35, 2.51]}, "largest_move_of_a_host_atom_Å": 1.44, "the_cell's_moment_μB": 3, "moment_on_the_guest_μB": 2.81, "highest_filled_orbital": {"eV": 2.79, "percent_on_the_guest": 31}, "lowest_empty_orbital": {"eV": 5.95, "percent_on_the_guest": 67}}, "-2": {"nearest_atoms_Å": {"N": [2.03, 2.03], "Si": [2.15, 2.15], "O": [2.47]}, "largest_move_of_a_host_atom_Å": 1.5, "the_cell's_moment_μB": 2, "moment_on_the_guest_μB": 2.0, "highest_filled_orbital": {"eV": 3.56, "percent_on_the_guest": 42}, "lowest_empty_orbital": {"eV": 7.04, "percent_on_the_guest": 13}}, "-3": {"nearest_atoms_Å": {"N": [2.01, 2.01], "Si": [2.21, 2.21, 2.26, 2.26]}, "largest_move_of_a_host_atom_Å": 1.06, "the_cell's_moment_μB": 1, "moment_on_the_guest_μB": 0.86, "highest_filled_orbital": {"eV": 3.65, "percent_on_the_guest": 28}, "lowest_empty_orbital": {"eV": 5.98, "percent_on_the_guest": 38}}}}, "DD-RSH-CAM": {"moments_and_shares": "Hirshfeld's and Voronoi's, in our DFT code", "by_charge": {"+2": {"nearest_atoms_Å": {"O": [2.15, 2.27, 2.49], "N": [2.3, 2.3]}, "largest_move_of_a_host_atom_Å": 0.28, "the_cell's_moment_μB": 4, "moment_on_the_guest_μB": 3.79, "highest_filled_orbital": {"eV": -0.29, "percent_on_the_guest": 0}, "lowest_empty_orbital": {"eV": 7.21, "percent_on_the_guest": 67}}, "+1": {"nearest_atoms_Å": {"O": [2.25, 2.27], "N": [2.39, 2.39, 2.75, 2.75], "Si": [2.79, 2.79]}, "largest_move_of_a_host_atom_Å": 0.1, "the_cell's_moment_μB": 3, "moment_on_the_guest_μB": 2.91, "highest_filled_orbital": {"eV": 2.57, "percent_on_the_guest": 87}, "lowest_empty_orbital": {"eV": 8.07, "percent_on_the_guest": 24}}, "-1": {"nearest_atoms_Å": {"N": [2.07, 2.07], "Si": [2.28, 2.28], "O": [2.38, 2.45]}, "largest_move_of_a_host_atom_Å": 1.53, "the_cell's_moment_μB": 3, "moment_on_the_guest_μB": 3.15, "highest_filled_orbital": {"eV": 3.02, "percent_on_the_guest": 44}, "lowest_empty_orbital": {"eV": 8.34, "percent_on_the_guest": 18}}, "-2": {"nearest_atoms_Å": {"N": [2.2, 2.2], "Si": [2.25, 2.25]}, "largest_move_of_a_host_atom_Å": 1.32, "the_cell's_moment_μB": 2, "moment_on_the_guest_μB": 2.86, "highest_filled_orbital": {"eV": 4.94, "percent_on_the_guest": 32}, "lowest_empty_orbital": {"eV": 7.99, "percent_on_the_guest": 27}}, "-3": {"nearest_atoms_Å": {"N": [2.15, 2.15], "Si": [2.31, 2.32, 2.52, 2.52]}, "largest_move_of_a_host_atom_Å": 1.1, "the_cell's_moment_μB": 3, "moment_on_the_guest_μB": 3.16, "highest_filled_orbital": {"eV": 3.7, "percent_on_the_guest": 20}, "lowest_empty_orbital": {"eV": 7.42, "percent_on_the_guest": 29}}}}}, "structure": {"host": {"relaxed_in": "r²SCAN", "relaxed_by": "our DFT code", "cell": {"a": 8.885, "b": 5.501, "c": 4.856}, "sites": [["Si", "8b", 0.1768, 0.1507, 0], ["O", "4a", 0, 0.2111, 0.0515], ["N", "8b", 0.2182, 0.1241, 0.6551]], "starting_structure": "a measured one from the Crystallography Open Database"}, "defect_in_r²SCAN": {"supercell_vectors_Å": [[8.885, -5.501, 0.0], [-8.885, -5.501, 0.0], [0.0, -5.501, -9.712]], "the_16_nearest_atoms_from_the_guest_by_charge_Å": {"+2": [["O", 0.0, -2.11, -0.14], ["N", -1.84, 1.25, 0.38], ["N", 1.84, 1.25, 0.38], ["O", 0.0, 0.73, 2.17], ["O", 0.0, 0.79, -2.26], ["N", 2.48, -1.41, 0.44], ["N", -2.48, -1.41, 0.44], ["Si", -1.61, 1.16, 2.13], ["Si", 1.61, 1.16, 2.13], ["Si", -2.93, 0.07, -0.35], ["Si", 2.93, 0.07, -0.34], ["Si", -1.6, -2.67, -0.34], ["Si", 1.6, -2.67, -0.34], ["O", 0.0, 3.16, -0.06], ["N", 2.52, -0.08, -2.0], ["N", -2.52, -0.08, -2.0]], "+1": [["O", 0.0, -2.17, -0.35], ["O", 0.0, 0.9, 2.11], ["N", -1.85, 1.35, 0.17], ["N", 1.85, 1.35, 0.18], ["Si", -1.6, 1.24, 1.9], ["Si", 1.6, 1.24, 1.9], ["O", 0.0, 0.87, -2.64], ["N", -2.48, -1.36, 0.21], ["N", 2.48, -1.36, 0.21], ["Si", -2.88, 0.14, -0.57], ["Si", 2.88, 0.14, -0.57], ["Si", -1.59, -2.61, -0.57], ["Si", 1.59, -2.61, -0.57], ["O", 0.0, 3.28, -0.28], ["Si", -1.56, 2.92, -0.56], ["Si", 1.56, 2.92, -0.56]], "-1": [["N", -1.97, -0.01, 0.31], ["N", 1.97, 0.0, 0.31], ["Si", -1.22, 1.75, -0.55], ["Si", 1.22, 1.75, -0.55], ["O", 0.0, -0.52, 2.21], ["Si", 1.6, -0.12, 1.98], ["Si", -1.6, -0.12, 1.98], ["O", 0.0, -0.5, -2.61], ["O", 0.0, 2.89, -0.81], ["Si", -2.9, -1.21, -0.45], ["Si", 2.9, -1.21, -0.45], ["N", 1.92, 1.41, -2.15], ["N", -1.92, 1.41, -2.15], ["Si", -1.58, -0.1, -2.86], ["Si", 1.58, -0.1, -2.86], ["N", -2.52, -1.35, -2.12]], "-2": [["N", 1.98, -0.17, 0.2], ["N", -1.98, -0.17, 0.2], ["Si", -1.27, -1.78, -0.56], ["Si", 1.28, -1.78, -0.56], ["Si", -1.31, -0.06, 1.89], ["Si", 1.31, -0.06, 1.89], ["O", 0.0, 0.36, -2.73], ["O", 0.0, 0.31, 2.92], ["O", 0.0, -2.88, -0.78], ["Si", -2.9, 1.06, -0.54], ["Si", 2.9, 1.05, -0.54], ["N", -1.9, -1.54, -2.23], ["N", 1.9, -1.54, -2.23], ["Si", -1.58, -0.03, -2.96], ["Si", 1.58, -0.03, -2.96], ["O", 0.0, 3.46, -0.33]], "-3": [["N", -2.01, 0.22, 0.09], ["N", 2.01, 0.22, 0.09], ["Si", -1.24, 0.03, 1.82], ["Si", 1.24, 0.03, 1.82], ["Si", -1.23, 1.77, -0.68], ["Si", 1.23, 1.77, -0.68], ["O", 0.0, -0.4, -2.96], ["O", 0.0, -0.1, 3.03], ["O", 0.0, 2.94, -0.91], ["Si", 2.88, -1.02, -0.65], ["Si", -2.88, -1.02, -0.65], ["N", -1.88, 1.54, -2.36], ["N", 1.88, 1.54, -2.36], ["Si", -1.58, 0.03, -3.09], ["Si", 1.58, 0.03, -3.09], ["O", 0.0, -3.5, -0.46]]}}}, "notes": {"on all the methods": ["Charges from +4 to −4 were calculated, in a supercell of 80 atoms whose images lie 10.4 Å apart. There, at one mean-value k-point, away from Γ, VASP relaxed 163 defect structures with PBEsol, and then, with r²SCAN, the best at each charge that the defect held. A relaxation stops, often at its first step in the second functional, once it is predicted to gain under 4 meV more in the first or 8 meV in the second (16 after its first step), and that gain is counted. One that runs out of steps may have up to 50 meV left. The size correction (after Kumagai and Oba) uses a static permittivity of 5.4 to 6.5 by axis. Of the structures in PBEsol, 76 began from random places, at charges of +2, +1, 0, −1, −2, −3 and −4, and one of these came to no usable end. Where PBEsol left other forms near the best there, the lowest few were relaxed in r²SCAN too. Last, 20 in PBEsol began from the best structure of a nearby charge. That stage found no clearly lower state that is counted. Since the first supercell's size can decide between close structures, three more of them, at a charge of +1, were relaxed in r²SCAN in a larger one too. No clearly lower state came of that.", "Only its likeliest places and some random ones were calculated, so a lower one may have been missed.", "A guest that takes a host atom's site, and leaves that atom between the others, can count as this defect too, but the search often misses such forms. The values aren't compared with those of the two as separate defects, which may cost less.", "Only the nearest neighbours are listed, so longer bonds may be left out.", "Every value leaves out spin–orbit coupling, which in r²SCAN hardly changes the host's gap.", "The host was relaxed with its symmetry kept. On a coarser k-mesh that both codes took, VASP's gap with the supercell's PAW files differs from our DFT code's in HSE06 by +0.005 eV (+0.1%), and in DD-RSH-CAM by +0.015 eV (+0.2%).", "DD-RSH-CAM's share of exact exchange comes from the electronic permittivity in r²SCAN, and wasn't made self-consistent. Fitted to the screening in the random-phase approximation on r²SCAN's bands, its inverse range is 1.41 Å⁻¹.", "The search can still miss a lower structure. In 91 settled defects of a random sample, twelve further random starting structures at each charge that they held lowered the least energy at some Fermi level by over 0.1 eV in 11, in r²SCAN's first supercell. The median of those falls was 0.4 eV (17% of the gap), and the largest 1.9 eV. Counting unstable charges too, 27 of 424 states fell by over 0.1 eV. This record's values include no such further random structures.", "To scale any error here, 0.1 eV is 1.5% of this crystal's gap in HSE06. The tests and other runs of ours that the methods' notes cite mostly used earlier builds of the programs."], "on r²SCAN": ["Aligned by the mean electrostatic potential, HSE06's valence-band top lies 0.72 eV below r²SCAN's, and its conduction-band bottom 0.27 eV above r²SCAN's, whose gap is 5.63 eV with the supercell's settings. Unless it is said below, a deep level stays put while those edges move, so its depth changes by that edge's shift.", "With r²SCAN, VASP also relaxed the states that are stable or nearly so in a larger supercell, of 160 atoms whose images lie 13.2 Å apart, and corrected them likewise. That changed their energies by −0.01 eV at +2, −0.01 eV at +1, 0.00 eV at 0, −0.02 eV at −1, +0.06 eV at −2 and +0.08 eV at −3. The results include those changes, while the structures and the relaxation that follows a capture are the first cell's. Any other charge takes the change of the nearest one that was repeated. Counting from the valence-band top, the first cell alone gave (+2/+1) at 2.35 eV; (+1/−1) at 4.58 eV; (−1/−2) at 5.40 eV; (−2/−3) at 5.99 eV.", "The level (+1/−1) takes more than one electron at once, but there the charge 0 lies 0.10 eV higher, so near that a negative U isn't shown.", "At a charge of +2, with four unpaired electrons and 94% of the atoms' spin on one Fe, it has 3 O at 2.12 to 2.40 Å and 2 N at 2.26 Å. At a charge of +1, with three unpaired electrons and 97% of the atoms' spin on one Fe, it has 2 O at 2.20 to 2.29 Å and 2 N at 2.30 Å. At a charge of −1, with one unpaired electron and 83% of the atoms' spin on one Fe, it has 2 N at 1.99 Å, 2 Si at 2.20 Å and 1 O at 2.27 Å, and one O atom has moved 1.2 Å away from it. At a charge of −2, it has 2 N at 1.99 Å and 4 Si at 2.26 to 2.31 Å, and 2 O atoms have moved 0.8 to 1.0 Å away from it. At a charge of −3, with one unpaired electron and 86% of the atoms' spin on one Fe, it has 2 N at 2.02 Å and 4 Si at 2.21 to 2.26 Å, and 2 O atoms have moved 1.0 Å away from it.", "At a charge of +2 the defect can capture an electron from the conduction-band bottom, which frees 4.26 eV. The atoms then move, by 2.3 amu^½ Å in mass-weighted distance, and give 0.97 eV to phonons, so the emission peaks at 3.30 eV. Of that relaxation, 0.29 eV is the correction for the cell's size, mostly for the ions' polarisation beyond it. The motion and its forces are only those within the cell. By the forces that set off that motion, the phonons' mean energy is 63 meV, and so the Huang–Rhys factor is 15. That makes the band 0.58 eV wide at half its height in the cold, and 0.63 eV at 300 K. The two states' parabolas cross 2.8 eV up, which is the classical barrier to capture without light. Any error in HSE06's gap passes into these energies. Stiff modes rule the phonons' mean energy, so the Huang–Rhys factor is a lower bound. This isn't the light of a transition within Fe's own d or f shells, which wasn't calculated. The electron is taken from its band's edge, though by this method it first traps itself in this crystal, by perhaps 0.17 eV, which would lower the zero-phonon line by as much. In our tests of an earlier version of this method in GaN, emission peaks were 0.15 to 0.9 eV too low, or 4 to 26% of its gap.", "Where Fe has a partly filled d or f shell, its levels are less sure, since r²SCAN misplaces such a shell.", "With the Fermi level less than 1.10 eV above the valence-band top its energy is below zero, so it would form until it had pushed the Fermi level back.", "The size correction reaches 4.2 eV in the first supercell, so the energy at a charge of +3, +2, −3 and −4 is less sure. HSE06 often makes so wide a gap too narrow, by a few tenths of an eV or, in the widest, by over 2 eV, so levels may lie further from one edge or both than is given, and one just inside the true gap may be missed. The edges' error also passes into the formation energies of charged states, and of those with a shallow or localised carrier.", "The chemical potentials rest on energies at 0 K in r²SCAN, by our DFT code, of the elements, the host and any competing phases, each relaxed within its symmetry and searched for lower magnetic states in small cells. Those phases were picked from lists of known and predicted crystals by earlier calculations and learned potentials' estimates, so one may have been missed. Unmeasured cells that seem to be only the host with a little of the guest weren't counted."], "on HSE06": ["Our DFT code then relaxed the perfect cell and 14 of the defect's structures in HSE06, on the same lattice. The perfect cell's atoms hardly moved. The valence-band top and the gap of 6.60 eV are HSE06's by our DFT code for the crystal's own cell, whose atoms were relaxed likewise, but on a k-mesh and with its symmetry kept. That narrowed the gap by 0.02 eV.", "At each structure's end our DFT code searched for a lower electronic state, with the net spin free. The atoms were held in that search, so it can miss a state that is lower only once they have moved. For the states that count it found none more than 0.03 eV lower.", "At a charge of −2 the defect was also relaxed from the structure and spin that it has in DD-RSH-CAM, which gave the state that counts, whose gain on relaxing is from there. At a charge of −4 the defect was also relaxed from the structure and spin that it has in DD-RSH-CAM, which gave no clearly lower state that it holds tightly. At a charge of −3 the defect was also relaxed from the structure and spin that it has in DD-RSH-CAM, which gave no clearly lower state that it holds tightly.", "With r²SCAN, VASP also relaxed the states that are stable or nearly so in a larger supercell, of 160 atoms whose images lie 13.2 Å apart, and corrected them likewise. That changed their energies by −0.01 eV at +2, −0.01 eV at +1, 0.00 eV at 0, −0.02 eV at −1, +0.06 eV at −2 and +0.08 eV at −3. HSE06 wasn't run in that cell, and its energies at those charges are given the same changes. Any other charge takes the change of the nearest one that was repeated.", "As the Fermi level rises through the gap, the defect's charge goes from +2 to +1, then −1, then −2, then −3. (+2/+1) lies 2.51 eV above the valence-band top and 4.09 eV below the conduction-band bottom. (+1/−1) lies 4.76 eV above the valence-band top and 1.84 eV below the conduction-band bottom. It takes more than one electron at once (negative U), and there the charge 0 lies 0.22 eV higher. (−1/−2) lies 5.71 eV above the valence-band top and 0.89 eV below the conduction-band bottom. (−2/−3) lies 6.21 eV above the valence-band top and 0.38 eV below the conduction-band bottom.", "Counting from the valence-band top, the study from r²SCAN's energies, in HSE06's gap of 6.62 eV on r²SCAN's structure, has (+2/+1) at 2.35 eV; (+1/−1) at 4.57 eV; (−1/−2) at 5.48 eV; (−2/−3) at 6.01 eV.", "At a charge of +2, with four unpaired electrons and 92% of the atoms' spin on one Fe, it has 3 O at 2.11 to 2.42 Å and 2 N at 2.26 Å. At a charge of +1, with three unpaired electrons and 95% of the atoms' spin on one Fe, it has 2 O at 2.20 to 2.29 Å and 2 N at 2.32 Å. At a charge of −1, with three unpaired electrons and 90% of the atoms' spin on one Fe, it has 2 N at 2.05 Å, 2 Si at 2.25 Å and 1 O at 2.35 Å, and one O atom has moved 1.4 Å away from it. At a charge of −2, with two unpaired electrons and 86% of the atoms' spin on one Fe, it has 2 N at 2.03 Å, 2 Si at 2.15 Å and 1 O at 2.47 Å, and one O atom has moved 1.5 Å away from it. At a charge of −3, with one unpaired electron and 80% of the atoms' spin on one Fe, it has 2 N at 2.01 Å and 4 Si at 2.21 to 2.26 Å, and 2 O atoms have moved 1.0 to 1.1 Å away from it.", "The defect's own relaxation in HSE06 gained 0.04 eV at +3, 0.01 eV at +2, 0.02 eV at +1, 0.04 eV at 0, 0.04 eV at −1, 0.13 eV at −2, 0.01 eV at −3 and 0.02 eV at −4.", "At a charge of +2 the defect can capture an electron from the conduction-band bottom, which frees 4.09 eV. The atoms then move, by 2.3 amu^½ Å in mass-weighted distance, and give 0.85 eV to phonons, so the emission peaks at 3.24 eV. Of that relaxation, 0.29 eV is the correction for the cell's size, mostly for the ions' polarisation beyond it. The motion and its forces are only those within the cell. By the forces that set off that motion, the phonons' mean energy is 80 meV, and so the Huang–Rhys factor is 11. That makes the band 0.61 eV wide at half its height in the cold, and 0.64 eV at 300 K. The two states' parabolas cross 3.1 eV up, which is the classical barrier to capture without light. Any error in HSE06's gap passes into these energies. Stiff modes rule the phonons' mean energy, so the Huang–Rhys factor is a lower bound. This isn't the light of a transition within Fe's own d or f shells, which wasn't calculated. This hybrid's light, as it's calculated here, wasn't checked against measurement.", "Where Fe has a partly filled d or f shell, its levels are less sure, since its starting structures and spins come from semilocal functionals, and a hybrid too can misplace such a shell.", "HSE06 often makes so wide a gap too narrow, by a few tenths of an eV or, in the widest, by over 2 eV, so levels may lie further from one edge or both than is given, and one just inside the true gap may be missed."], "on DD-RSH-CAM": ["Our DFT code then relaxed the perfect cell and 15 of the defect's structures in DD-RSH-CAM, on the same lattice. The perfect cell's atoms moved by up to 0.09 Å, which gained 0.27 eV, and the defect's structures were given the same moves beforehand. The valence-band top and the gap of 8.13 eV are DD-RSH-CAM's by our DFT code for the crystal's own cell, whose atoms were relaxed likewise, but on a k-mesh and with its symmetry kept. That narrowed the gap by 0.09 eV. DD-RSH-CAM's share of exact exchange falls from 100% at short range to 31% at long range, which is the inverse of the crystal's electronic permittivity, and is half way between at 0.3 Å.", "At each structure's end our DFT code searched for a lower electronic state, with the net spin free. The atoms were held in that search, so it can miss a state that is lower only once they have moved. At a charge of −1 the state that counts is that search's, with three unpaired electrons, and lies 1.19 eV below the state with one unpaired electron from which the search began, which is part of its gain on relaxing. At a charge of −3 the state that counts is that search's, with three unpaired electrons, and lies 0.62 eV below the state with one unpaired electron from which the search began, which is part of its gain on relaxing. At a charge of −4 the state that counts is that search's, with two unpaired electrons, and lies 0.85 eV below the state with no net spin from which the search began, which is part of its gain on relaxing.", "At a charge of 0 the defect was also relaxed from the structure and spin that it has in HSE06, which gave no clearly lower state that it holds tightly. At a charge of −2 the defect was also relaxed from the structure and spin that it has in HSE06, which gave the state that counts, whose gain on relaxing is from there. At a charge of −3 the defect was also relaxed from the structure and spin that it has in HSE06, which gave no clearly lower state that it holds tightly. At a charge of −4 the defect was also relaxed from the structure and spin that it has in HSE06, which gave no clearly lower state that it holds tightly.", "With r²SCAN, VASP also relaxed the states that are stable or nearly so in a larger supercell, of 160 atoms whose images lie 13.2 Å apart, and corrected them likewise. That changed their energies by −0.01 eV at +2, −0.01 eV at +1, 0.00 eV at 0, −0.02 eV at −1, +0.06 eV at −2 and +0.08 eV at −3. DD-RSH-CAM wasn't run in that cell, and its energies at those charges are given the same changes. Any other charge takes the change of the nearest one that was repeated.", "As the Fermi level rises through the gap, the defect's charge goes from +2 to +1, then −1, then −2, then −3. (+2/+1) lies 4.30 eV above the valence-band top and 3.83 eV below the conduction-band bottom. (+1/−1) lies 6.10 eV above the valence-band top and 2.02 eV below the conduction-band bottom. It takes more than one electron at once (negative U), and there the charge 0 lies 0.53 eV higher. (−1/−2) lies 7.29 eV above the valence-band top and 0.84 eV below the conduction-band bottom. (−2/−3) lies 8.06 eV above the valence-band top and 0.07 eV below the conduction-band bottom.", "Counting from the valence-band top, the study from r²SCAN's energies, in HSE06's gap of 6.6 eV, has (+2/+1) at 2.35 eV; (+1/−1) at 4.57 eV; (−1/−2) at 5.48 eV; (−2/−3) at 6.01 eV. That puts (+2/+1) 4.26 eV, (+1/−1) 2.05 eV, (−1/−2) 1.13 eV and (−2/−3) 0.61 eV below HSE06's conduction-band bottom.", "At a charge of +2, with four unpaired electrons and 95% of the atoms' spin on one Fe, it has 3 O at 2.15 to 2.49 Å and 2 N at 2.30 Å. At a charge of +1, with three unpaired electrons and 97% of the atoms' spin on one Fe, it has 2 O at 2.26 Å and 4 N at 2.39 to 2.75 Å. At a charge of −1, with three unpaired electrons and 90% of the atoms' spin on one Fe, it has 2 N at 2.07 Å, 2 Si at 2.28 Å and 2 O at 2.38 to 2.45 Å, and one O atom has moved 1.5 Å away from it. At a charge of −2, with two unpaired electrons and 77% of the atoms' spin on one Fe, it has 2 N at 2.20 Å and 2 Si at 2.25 Å, and one O atom has moved 1.3 Å away from it. At a charge of −3, with three unpaired electrons and 91% of the atoms' spin on one Fe, it has 2 N at 2.15 Å and 4 Si at 2.31 to 2.52 Å, and 2 O atoms have moved 1.1 Å away from it.", "The defect's own relaxation in DD-RSH-CAM gained 0.18 eV at +3, 0.03 eV at +2, 0.03 eV at +1, 0.26 eV at 0, 1.49 eV at −1, 0.17 eV at −2, 0.78 eV at −3 and 0.97 eV at −4.", "At a charge of +1 the defect can capture a hole from the valence-band top, which frees 4.30 eV. The atoms then move, by 2.5 amu^½ Å in mass-weighted distance, and give 0.80 eV to phonons, so the emission peaks at 3.50 eV. Of that relaxation, 0.29 eV is the correction for the cell's size, mostly for the ions' polarisation beyond it. The motion and its forces are only those within the cell. By the forces that set off that motion, the phonons' mean energy is 87 meV, and so the Huang–Rhys factor is 9.2. That makes the band 0.62 eV wide at half its height in the cold, and 0.64 eV at 300 K. The two states' parabolas cross 3.8 eV up, which is the classical barrier to capture without light. Any error in DD-RSH-CAM's gap passes into these energies. Stiff modes rule the phonons' mean energy, so the Huang–Rhys factor is a lower bound. This isn't the light of a transition within Fe's own d or f shells, which wasn't calculated. This hybrid's light, as it's calculated here, wasn't checked against measurement.", "Where Fe has a partly filled d or f shell, its levels are less sure, since its starting structures and spins come from semilocal functionals, and a hybrid too can misplace such a shell. That near the conduction-band bottom, and at so high a charge, (−2/−3) may not lie in the gap at all, given the error of the correction for the cell's size.", "In our tests on oxides of Zn, Cd or main-group metals, DD-RSH-CAM's gap was usually wider than the measured one, in nine of them by 0.7 eV on average. So this gap may be too wide, and levels may lie nearer one edge or both than is given."]}, "run_times": ["HSE06 single point, with a search for lower states, in our DFT code (80 atoms): 14 s on one H200.", "HSE06 relaxation, with a search for lower states, in our DFT code (80 atoms): 10 s on one H200.", "HSE06 band edges of the host in our DFT code (10 atoms): 11 s on 16 vCPUs (AMD EPYC).", "HSE06 relaxation of the host's own cell in our DFT code (10 atoms): 100 s on 8 vCPUs (Intel Xeon).", "HSE06 band edges of the host in our DFT code (10 atoms): 27 s on 8 vCPUs (Intel Xeon).", "HSE06 relaxation, with a search for lower states, in our DFT code, 14 runs (81 atoms): 416 to 1,419 s each on 8 vCPUs (AMD EPYC, Intel Xeon).", "DD-RSH-CAM single point, with a search for lower states, in our DFT code (80 atoms): 16 s on one H200.", "DD-RSH-CAM relaxation, with a search for lower states, in our DFT code (80 atoms): 15 s on one H200.", "DD-RSH-CAM band edges of the host in our DFT code (10 atoms): 16 s on 16 vCPUs (AMD EPYC).", "DD-RSH-CAM relaxation of the host's own cell in our DFT code (10 atoms): 52 s on 8 vCPUs (AMD EPYC).", "DD-RSH-CAM band edges of the host in our DFT code (10 atoms): 79 s on 8 vCPUs (Intel Xeon).", "DD-RSH-CAM relaxation, with a search for lower states, in our DFT code, 16 runs (80 to 81 atoms): 289 to 8,210 s each on 8 vCPUs (AMD EPYC, Intel Xeon).", "HSE06 single point, with a search for lower states, in our DFT code (81 atoms): 487 s on 8 vCPUs (AMD EPYC).", "DD-RSH-CAM single point, with a search for lower states, in our DFT code (81 atoms): 722 s on 8 vCPUs (AMD EPYC).", "HSE06 single point of a reference in our DFT code (1 atoms): 72 s on 8 vCPUs (AMD EPYC).", "r²SCAN single point, with a search for lower states, in our DFT code, 6 runs (80 to 81 atoms): 29 to 152 s each on 8 vCPUs (AMD EPYC, Intel Xeon).", "r²SCAN single point of a reference in our DFT code (1 atoms): 8 s on 8 vCPUs (AMD EPYC).", "G₀W₀ of the host in our DFT code (10 atoms): 10 s on 16 vCPUs (AMD EPYC).", "G₀W₀ of a doped supercell in our DFT code (81 atoms): 237 s on 16 vCPUs (Intel Xeon)."]}